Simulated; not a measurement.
{"material": "amorphous SiO₂/largely crystalline HfO₂ with an oxide layer of 75% La and 25% Ga", "family": "dipole layers between amorphous silica and largely crystalline hafnia", "design": {"dopant": "La", "codopant": "Ga", "share": 25}, "added_cations_1e14_per_cm2": {"Ga": 1.81, "La": 5.44}, "method": "Learned potentials made this structure. NEP89 quenched the two films, and PET-MAD relaxed them, and then, with every mass set to 25 u, melted the middle of the stack at 5000 K, held it at 3200 K for 4.5 ps, cooled it to 1400 K in 9 ps and then to 100 K, and relaxed it. r²SCAN at 500 eV (PAW, Γ point, dipole correction) then relaxed it for up to 12 steps, towards 0.12 eV/Å. Atoms tagged 0 stayed where the potentials put them, and those tagged 2 moved as one body. The undoped stacks' and crystalline oxides' values were calculated beforehand in the DFT code, with the same PAW files. A threshold shift is the vacuum step of a blank, which is the same stack with a layer of HfO₂, less this stack's.", "check_against_measurements": "This method missed its check: for six elements, differences between mean shifts were 0.32 V off, where 0.25 was allowed and predicting no change gives 0.44. That supports a large change's direction, and not its size. The other quantities are unchecked. No measured shift was compared for Ga.", "limits": "There is no silicon channel, gate metal or fixed charge, and the layer was put at the interface by hand. The potentials have no explicit long-range electrostatics. PET-MAD's energies favour large dipoles more than r²SCAN's do, so it probably exaggerates differences between layers. The slab's free faces can set its gap. The melt's height is fixed by an assumed volume for each oxide, which the added thickness mostly repeats.", "note": "This is one small glass. Its step scatters from glass to glass by 0.6 to 1.2 V, depending on the layer, so only the mean of many is a prediction. A state's shares are as the DFT code divides it among the atoms, and another division would give other shares.", "zero_of_the_shifts": "The blank only adds HfO₂ to HfO₂, which should shift nothing, yet its vacuum step lies 0.26 ± 0.05 V from that of the stack with no layer, for an unknown cause. So the zero of these shifts is unsure by about that much, and those from the blank were mostly more negative than the measured ones.", "threshold_shift_of_all_cells_V": {"mean": -0.557, "standard_error": 0.062, "cells": 128, "mean_from_the_stack_with_no_layer": -0.292}, "r2SCAN": {"vacuum_step_hafnia_less_silica_eV": -1.2, "slab_gap_eV": 4.084, "highest_filled_state_shares": {"O": 0.94, "Si": 0.02, "Hf": 0.02, "La": 0.02, "Ga": 0.0}, "lowest_empty_state_shares": {"O": 0.4, "Si": 0.0, "Hf": 0.6, "La": 0.0, "Ga": 0.0}, "threshold_shift_V": 0.316, "largest_force_left_eV_per_angstrom": 0.698, "dopants": {"Ga": {"effective_coordination_number": 3.49, "oxygen_bond_angstrom": 1.816, "share_of_its_oxygens_on_Si": 0.71, "share_of_its_oxygens_on_Hf": 0.29}, "La": {"effective_coordination_number": 5.7, "oxygen_bond_angstrom": 2.425, "share_of_its_oxygens_on_Si": 0.48, "share_of_its_oxygens_on_Hf": 0.59}}, "Si_O_Si_bridges": 39, "oxygens_on_one_Si": 18, "O_O_bonds": 0}, "structure_from_the_learned_potentials": {"cell_angstrom": [10.5, 10.5, 29.0], "elements": "O Si O O O O Si O O O Si O O Si O O Si Si Si O O Si O O O Si Si O Si O O O Si O O Si Si O O Si O Si O Si O O O O Si Si O O Si O O Si O O Si O O O O O O O Si O O O Si O O O Hf O O O O O Hf O O Hf O O Hf O O O Hf O O O Hf O O O Hf O Hf O O O O O O O O O O O Hf O O Hf Hf Hf O O Hf O O Hf Hf Hf Hf Hf Hf Hf O O O Hf Hf Hf O O O O O O Hf O La Ga O O O La La O Ga O O La O O O La La O O O", "tags": "01001000101100110111010010110011010010011000100000010010000101110110111111221222111211221221211221211122211212222211212222212122211111112111121211111111111111111111", "positions_angstrom": [[7.891, 5.193, 6.248], [9.316, 1.726, 10.287], [6.822, 0.282, 7.978], [1.609, 0.13, 7.928], [1.372, 9.058, 12.222], [0.536, 1.276, 5.806], [8.693, 3.921, 6.912], [8.406, 7.182, 7.949], [6.419, 6.182, 12.785], [0.491, 7.145, 7.841], [8.952, 4.55, 10.064], [7.796, 1.915, 9.769], [2.058, 3.404, 5.298], [9.74, 7.282, 8.888], [9.716, 6.057, 10.03], [7.323, 9.182, 9.778], [4.563, 2.6, 8.186], [4.66, 5.497, 15.289], [0.772, 1.886, 14.327], [7.706, 4.71, 11.047], [5.439, 8.671, 7.681], [2.102, 7.739, 11.612], [3.94, 5.146, 5.159], [1.858, 6.798, 5.568], [1.857, 1.942, 10.144], [4.308, 0.776, 5.858], [3.895, 1.024, 13.997], [3.223, 5.427, 16.066], [6.03, 9.64, 8.831], [7.02, 7.79, 5.775], [8.615, 8.508, 12.009], [4.046, 0.294, 12.494], [7.302, 1.797, 8.244], [9.815, 8.693, 9.645], [4.41, 7.724, 5.413], [0.564, 7.515, 6.245], [8.692, 9.347, 10.652], [9.622, 7.086, 5.617], [4.414, 2.258, 5.109], [4.641, 9.442, 11.759], [9.792, 3.242, 10.679], [1.221, 1.483, 8.73], [6.127, 2.892, 8.284], [3.434, 6.524, 5.895], [5.756, 4.558, 16.067], [3.928, 3.719, 7.232], [5.436, 10.142, 5.5], [4.317, 1.161, 7.449], [8.194, 6.815, 6.369], [3.628, 3.622, 5.643], [8.135, 2.38, 6.96], [3.928, 10.468, 15.177], [0.884, 2.815, 6.227], [3.536, 6.479, 7.505], [10.139, 1.29, 8.97], [1.424, 10.497, 6.306], [8.848, 4.271, 8.473], [2.868, 0.084, 5.57], [5.616, 8.594, 6.064], [5.129, 2.115, 14.148], [0.703, 9.109, 5.988], [2.46, 1.867, 14.203], [4.159, 2.818, 9.719], [4.996, 9.845, 10.15], [10.112, 3.799, 6.139], [1.911, 7.501, 10.022], [2.731, 3.327, 10.36], [1.507, 2.741, 7.743], [2.144, 4.612, 9.594], [9.173, 0.36, 11.166], [6.085, 7.487, 13.703], [0.413, 2.997, 13.232], [9.796, 8.494, 19.717], [7.837, 3.331, 16.752], [10.11, 0.66, 22.362], [8.362, 10.044, 22.075], [1.076, 0.931, 17.839], [6.61, 9.722, 23.886], [8.361, 7.321, 21.883], [8.357, 2.071, 21.875], [9.941, 3.917, 16.892], [3.199, 1.052, 20.222], [7.849, 1.611, 14.376], [4.859, 8.575, 23.464], [10.137, 8.023, 14.344], [1.395, 6.763, 17.894], [1.358, 8.577, 23.467], [1.358, 4.798, 22.077], [5.794, 8.866, 12.807], [4.859, 10.045, 22.072], [8.358, 3.322, 23.461], [10.255, 5.542, 15.71], [8.36, 4.796, 22.075], [7.501, 7.775, 14.437], [8.422, 7.008, 19.717], [3.11, 2.03, 23.831], [3.114, 7.281, 23.84], [6.763, 0.107, 16.337], [6.609, 5.91, 22.366], [1.587, 9.204, 18.977], [10.239, 10.134, 18.546], [5.037, 7.047, 14.9], [4.857, 4.797, 22.076], [6.606, 7.282, 23.834], [6.608, 2.03, 23.829], [0.256, 2.567, 15.731], [6.613, 3.303, 19.309], [4.855, 7.322, 21.88], [6.634, 6.058, 20.25], [4.857, 2.071, 21.875], [10.105, 2.028, 23.834], [1.358, 10.046, 22.074], [3.108, 0.66, 22.36], [1.356, 7.324, 21.885], [3.578, 3.669, 19.122], [1.154, 7.487, 19.792], [8.36, 8.574, 23.466], [4.777, 2.164, 19.72], [3.108, 9.723, 23.887], [1.355, 2.073, 21.877], [4.858, 3.322, 23.461], [10.111, 9.721, 23.89], [10.106, 7.279, 23.843], [2.9, 5.304, 18.065], [10.108, 5.912, 22.369], [0.293, 7.45, 16.237], [1.357, 3.324, 23.463], [6.611, 0.659, 22.359], [3.108, 5.912, 22.368], [6.404, 10.199, 18.328], [1.848, 8.546, 15.587], [3.078, 6.486, 19.98], [8.332, 0.54, 18.377], [6.713, 4.744, 17.906], [5.096, 7.357, 19.644], [8.294, 2.028, 19.732], [6.608, 4.47, 23.889], [10.043, 0.906, 20.252], [9.544, 3.244, 18.852], [10.18, 6.047, 20.274], [6.971, 8.406, 19.226], [10.108, 4.469, 23.891], [6.583, 2.018, 15.671], [3.107, 4.47, 23.891], [8.931, 6.554, 12.902], [2.414, 6.234, 8.883], [3.696, 8.125, 11.747], [0.281, 0.328, 14.295], [9.683, 8.947, 16.925], [8.471, 9.874, 14.715], [2.002, 4.584, 13.701], [3.218, 3.701, 11.839], [1.109, 9.172, 13.991], [1.594, 6.46, 12.481], [1.277, 4.157, 17.809], [5.647, 3.992, 12.209], [5.005, 5.987, 18.175], [5.005, 1.205, 17.965], [6.481, 0.805, 20.176], [3.012, 10.156, 17.242], [1.344, 2.514, 19.525], [4.361, 4.776, 13.873], [4.652, 8.99, 18.556], [8.324, 5.862, 18.023]]}, "structure_after_r2SCAN": {"cell_angstrom": [10.5, 10.5, 29.0], "elements": "O Si O O O O Si O O O Si O O Si O O Si Si Si O O Si O O O Si Si O Si O O O Si O O Si Si O O Si O Si O Si O O O O Si Si O O Si O O Si O O Si O O O O O O O Si O O O Si O O O Hf O O O O O Hf O O Hf O O Hf O O O Hf O O O Hf O O O Hf O Hf O O O O O O O O O O O Hf O O Hf Hf Hf O O Hf O O Hf Hf Hf Hf Hf Hf Hf O O O Hf Hf Hf O O O O O O Hf O La Ga O O O La La O Ga O O La O O O La La O O O", "tags": "01001000101100110111010010110011010010011000100000010010000101110110111111221222111211221221211221211122211212222211212222212122211111112111121211111111111111111111", "positions_angstrom": [[7.891, 5.193, 6.248], [9.312, 1.773, 10.264], [6.822, 0.282, 7.978], [1.609, 0.13, 7.928], [1.379, 9.426, 11.872], [0.536, 1.276, 5.806], [8.693, 3.921, 6.912], [8.406, 7.182, 7.949], [6.815, 6.347, 12.922], [0.491, 7.145, 7.841], [8.979, 4.591, 10.046], [7.789, 1.929, 9.765], [2.058, 3.404, 5.298], [9.74, 7.282, 8.888], [9.782, 6.072, 10.012], [7.332, 9.167, 9.722], [4.563, 2.6, 8.186], [4.83, 5.78, 14.907], [0.801, 2.144, 14.085], [7.698, 4.784, 10.943], [5.439, 8.671, 7.681], [2.095, 8.016, 11.514], [3.94, 5.146, 5.159], [1.858, 6.798, 5.568], [1.829, 1.944, 10.153], [4.308, 0.776, 5.858], [3.981, 1.22, 13.852], [3.385, 5.632, 15.641], [6.03, 9.64, 8.831], [7.02, 7.79, 5.775], [8.601, 8.577, 11.905], [4.172, 0.502, 12.364], [7.302, 1.797, 8.244], [9.844, 8.727, 9.579], [4.41, 7.724, 5.413], [0.564, 7.515, 6.245], [8.704, 9.365, 10.548], [9.622, 7.086, 5.617], [4.414, 2.258, 5.109], [4.686, 9.578, 11.714], [9.78, 3.272, 10.675], [1.221, 1.483, 8.73], [6.127, 2.892, 8.284], [3.434, 6.524, 5.895], [5.892, 4.75, 15.631], [3.928, 3.719, 7.232], [5.436, 10.142, 5.5], [4.317, 1.161, 7.449], [8.194, 6.815, 6.369], [3.628, 3.622, 5.643], [8.135, 2.38, 6.96], [4.577, 10.767, 14.963], [0.884, 2.815, 6.227], [3.536, 6.479, 7.505], [10.13, 1.299, 8.96], [1.424, 10.497, 6.306], [8.848, 4.271, 8.473], [2.868, 0.084, 5.57], [5.616, 8.594, 6.064], [4.792, 2.645, 14.062], [0.703, 9.109, 5.988], [2.381, 1.536, 14.237], [4.139, 2.75, 9.701], [5.002, 9.9, 10.101], [10.112, 3.799, 6.139], [2.072, 7.604, 9.956], [2.769, 3.284, 10.421], [1.507, 2.741, 7.743], [2.199, 4.632, 9.711], [9.133, 0.39, 11.144], [6.34, 7.728, 13.652], [0.765, 3.213, 12.907], [10.143, 8.92, 19.536], [7.993, 3.663, 16.343], [10.409, 0.998, 21.789], [8.662, 10.382, 21.502], [1.264, 1.24, 17.303], [6.91, 10.06, 23.314], [8.66, 7.658, 21.31], [8.657, 2.409, 21.302], [10.06, 4.404, 16.54], [3.518, 1.366, 19.6], [7.34, 2.312, 13.559], [5.158, 8.913, 22.891], [10.149, 8.549, 14.072], [1.744, 7.17, 17.381], [1.658, 8.914, 22.894], [1.658, 5.136, 21.504], [5.941, 9.036, 12.648], [5.158, 10.383, 21.499], [8.658, 3.66, 22.888], [10.458, 5.94, 15.16], [8.659, 5.134, 21.502], [7.657, 8.245, 14.43], [8.771, 7.442, 19.12], [3.41, 2.367, 23.258], [3.413, 7.619, 23.267], [7.226, 0.575, 15.764], [6.909, 6.247, 21.793], [1.895, 9.596, 18.558], [10.502, 10.426, 18.139], [5.226, 7.357, 14.795], [5.156, 5.135, 21.503], [6.905, 7.619, 23.262], [6.908, 2.368, 23.256], [0.265, 2.976, 15.374], [6.878, 3.699, 18.898], [5.155, 7.66, 21.307], [6.976, 6.445, 19.639], [5.156, 2.409, 21.302], [10.405, 2.366, 23.261], [1.658, 10.384, 21.502], [3.408, 0.998, 21.787], [1.655, 7.662, 21.312], [3.846, 3.99, 18.595], [1.454, 7.86, 19.285], [8.66, 8.912, 22.893], [5.08, 2.5, 19.158], [3.407, 10.06, 23.314], [1.655, 2.411, 21.304], [5.157, 3.66, 22.888], [10.41, 10.059, 23.318], [10.406, 7.617, 23.27], [3.139, 5.647, 17.63], [10.408, 6.25, 21.796], [0.533, 7.833, 15.797], [1.657, 3.662, 22.89], [6.91, 0.997, 21.786], [3.407, 6.25, 21.795], [6.761, 10.544, 17.694], [1.941, 9.176, 15.154], [3.388, 6.828, 19.484], [8.647, 0.884, 17.876], [6.948, 5.106, 17.482], [5.406, 7.746, 19.077], [8.553, 2.37, 19.201], [6.908, 4.808, 23.316], [10.328, 1.289, 19.729], [9.804, 3.636, 18.424], [10.476, 6.395, 19.677], [7.296, 8.765, 18.601], [10.408, 4.807, 23.318], [6.517, 2.447, 15.333], [3.406, 4.808, 23.318], [9.186, 6.712, 13.014], [2.481, 6.221, 8.93], [3.679, 8.322, 11.836], [-0.014, 0.738, 13.891], [9.867, 8.881, 16.937], [8.225, 10.391, 13.694], [2.16, 4.895, 13.482], [3.333, 3.594, 11.875], [1.031, 9.707, 13.615], [1.447, 6.835, 12.433], [1.464, 4.577, 17.343], [5.91, 3.966, 12.226], [5.246, 6.363, 17.635], [5.449, 1.698, 17.316], [6.757, 1.129, 19.593], [3.238, 10.515, 16.812], [1.607, 2.833, 18.955], [4.479, 5.316, 13.405], [4.977, 9.4, 18.037], [8.658, 6.104, 17.474]]}, "run_times": ["melt and quench of 2 cells with the learned potential PET-MAD, 64 runs (164 atoms): 2,234 to 7,259 s each on 4 vCPUs (AMD EPYC, Intel Xeon).", "r²SCAN relaxation, 128 runs (164 atoms): 120 to 1,363 s each on 16 vCPUs (AMD EPYC, Intel Xeon).", "HSE06 single point, 4 runs (164 atoms): 431 to 812 s each on 16 vCPUs (AMD EPYC, Intel Xeon)."]}